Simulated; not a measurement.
{"formula": "C12H26N6O8", "space_group": "P-1", "property": "electric field gradients and quadrupole couplings", "method": {"name": "r²SCAN+rVV10", "program": "dft", "known_error": "In our tests on 74 crystals, 83 quadrupole couplings of various elements lay typically 10% from the measured ones, and within 25% four times in five, though small ones can be far off."}, "notes": ["The gradients are for atoms at rest. Vzz is the tensor's principal value of largest size. A coupling is the size of eQVzz/h, for the isotope's tabulated quadrupole moment Q (Stone, IAEA, INDC(NDS)-0833, 2021). A site's number counts its element's sites in the structure's order.", "Our tests had no ²H, and no ¹⁴N in a molecule. Where water or a CH₃, NH₃ or NH₄ group turns, a measured coupling is an average, and can be far smaller.", "The remaining notes are on the crystal's structure and ground state.", "The gap in r²SCAN+rVV10 is typically 20 to 30% too narrow, by our tests."], "structure": {"cell": {"a": 5.148, "b": 8.395, "c": 10.341, "alpha": 69.65, "beta": 76.22, "gamma": 88.8}, "sites": [["C", "2i", 0.0251, 0.717, 0.1559], ["C", "2i", 0.0442, 0.5316, 0.2416], ["C", "2i", 0.1359, 0.2475, 0.9538], ["C", "2i", 0.2336, 0.5258, 0.3346], ["C", "2i", 0.2588, 0.3554, 0.4427], ["C", "2i", 0.3924, 0.8822, 0.7424], ["H", "1a", 0, 0, 0], ["H", "1h", 0.5, 0.5, 0.5], ["H", "2i", 0.0621, 0.2145, 0.7726], ["H", "2i", 0.1196, 0.4611, 0.1706], ["H", "2i", 0.1532, 0.5267, 0.6922], ["H", "2i", 0.119, 0.814, 0.6506], ["H", "2i", 0.1754, 0.6133, 0.3926], ["H", "2i", 0.2264, 0.7782, 0.1007], ["H", "2i", 0.2186, 0.0278, 0.5847], ["H", "2i", 0.2883, 0.6257, 0.8496], ["H", "2i", 0.3339, 0.0073, 0.1958], ["H", "2i", 0.4348, 0.5743, 0.2675], ["H", "2i", 0.4535, 0.8722, 0.3395], ["H", "2i", 0.4677, 0.2914, 0.0977], ["O", "2i", 0.1314, 0.2249, 0.4568], ["O", "2i", 0.136, 0.0894, 0.0321], ["O", "2i", 0.2624, 0.3631, 0.9663], ["O", "2i", 0.4208, 0.3558, 0.5215], ["N", "2i", 0.2362, 0.9082, 0.6528], ["N", "2i", 0.4035, 0.7286, 0.8373], ["N", "2i", 0.4585, 0.9868, 0.2618]], "relaxed_in": "r²SCAN+rVV10", "starting_structure": "a measured one from the Crystallography Open Database"}, "values": {"sites": {"C1": {"Vzz_1e21_V_per_m2": 0.52, "asymmetry": 0.5}, "C2": {"Vzz_1e21_V_per_m2": -0.71, "asymmetry": 0.53}, "C3": {"Vzz_1e21_V_per_m2": 4.13, "asymmetry": 0.52}, "C4": {"Vzz_1e21_V_per_m2": 0.52, "asymmetry": 0.51}, "C5": {"Vzz_1e21_V_per_m2": 4.09, "asymmetry": 0.55}, "C6": {"Vzz_1e21_V_per_m2": 2.74, "asymmetry": 0.07}, "H1": {"Vzz_1e21_V_per_m2": -0.3, "asymmetry": 0.47, "isotope": "2H", "quadrupole_coupling_size_MHz": 0.021, "highest_NQR_line_MHz": 0.018}, "H2": {"Vzz_1e21_V_per_m2": -0.28, "asymmetry": 0.42, "isotope": "2H", "quadrupole_coupling_size_MHz": 0.019, "highest_NQR_line_MHz": 0.016}, "H3": {"Vzz_1e21_V_per_m2": 2.67, "asymmetry": 0.05, "isotope": "2H", "quadrupole_coupling_size_MHz": 0.184, "highest_NQR_line_MHz": 0.141}, "H4": {"Vzz_1e21_V_per_m2": 2.67, "asymmetry": 0.01, "isotope": "2H", "quadrupole_coupling_size_MHz": 0.185, "highest_NQR_line_MHz": 0.139}, "H5": {"Vzz_1e21_V_per_m2": 2.73, "asymmetry": 0.0, "isotope": "2H", "quadrupole_coupling_size_MHz": 0.189, "highest_NQR_line_MHz": 0.142}, "H6": {"Vzz_1e21_V_per_m2": 3.4, "asymmetry": 0.16, "isotope": "2H", "quadrupole_coupling_size_MHz": 0.235, "highest_NQR_line_MHz": 0.186}, "H7": {"Vzz_1e21_V_per_m2": 2.67, "asymmetry": 0.05, "isotope": "2H", "quadrupole_coupling_size_MHz": 0.185, "highest_NQR_line_MHz": 0.141}, "H8": {"Vzz_1e21_V_per_m2": 2.68, "asymmetry": 0.05, "isotope": "2H", "quadrupole_coupling_size_MHz": 0.186, "highest_NQR_line_MHz": 0.142}, "H9": {"Vzz_1e21_V_per_m2": 2.94, "asymmetry": 0.21, "isotope": "2H", "quadrupole_coupling_size_MHz": 0.203, "highest_NQR_line_MHz": 0.163}, "H10": {"Vzz_1e21_V_per_m2": 3.5, "asymmetry": 0.16, "isotope": "2H", "quadrupole_coupling_size_MHz": 0.242, "highest_NQR_line_MHz": 0.191}, "H11": {"Vzz_1e21_V_per_m2": 3.34, "asymmetry": 0.21, "isotope": "2H", "quadrupole_coupling_size_MHz": 0.231, "highest_NQR_line_MHz": 0.186}, "H12": {"Vzz_1e21_V_per_m2": 2.68, "asymmetry": 0.05, "isotope": "2H", "quadrupole_coupling_size_MHz": 0.185, "highest_NQR_line_MHz": 0.142}, "H13": {"Vzz_1e21_V_per_m2": 3.44, "asymmetry": 0.21, "isotope": "2H", "quadrupole_coupling_size_MHz": 0.238, "highest_NQR_line_MHz": 0.191}, "H14": {"Vzz_1e21_V_per_m2": 2.9, "asymmetry": 0.21, "isotope": "2H", "quadrupole_coupling_size_MHz": 0.201, "highest_NQR_line_MHz": 0.161}, "O1": {"Vzz_1e21_V_per_m2": -13.3, "asymmetry": 0.28, "isotope": "17O", "quadrupole_coupling_size_MHz": 8.2, "highest_NQR_line_MHz": 2.42}, "O2": {"Vzz_1e21_V_per_m2": 10.4, "asymmetry": 0.39, "isotope": "17O", "quadrupole_coupling_size_MHz": 6.44, "highest_NQR_line_MHz": 1.88}, "O3": {"Vzz_1e21_V_per_m2": -13.2, "asymmetry": 0.32, "isotope": "17O", "quadrupole_coupling_size_MHz": 8.14, "highest_NQR_line_MHz": 2.4}, "O4": {"Vzz_1e21_V_per_m2": 10.5, "asymmetry": 0.44, "isotope": "17O", "quadrupole_coupling_size_MHz": 6.5, "highest_NQR_line_MHz": 1.88}, "N1": {"Vzz_1e21_V_per_m2": -7.68, "asymmetry": 0.43, "Vzz_axis": "at 89° to the line to its nearest atom, an H", "isotope": "14N", "quadrupole_coupling_size_MHz": 3.8, "highest_NQR_line_MHz": 3.25}, "N2": {"Vzz_1e21_V_per_m2": -8.04, "asymmetry": 0.4, "Vzz_axis": "at 90° to the line to its nearest atom, an H", "isotope": "14N", "quadrupole_coupling_size_MHz": 3.97, "highest_NQR_line_MHz": 3.37}, "N3": {"Vzz_1e21_V_per_m2": -8.77, "asymmetry": 0.3, "Vzz_axis": "at 87° to the line to its nearest atom, an H", "isotope": "14N", "quadrupole_coupling_size_MHz": 4.34, "highest_NQR_line_MHz": 3.57}}}, "ground_state": {"method": "r²SCAN+rVV10", "program": "dft", "energy_above_hull_meV_per_atom": 77, "magnetic_order": "none"}, "notes_on_the_results": {"notes": ["By Löwdin's projections, N1's p orbital along the axis of Vzz holds 1.67 electrons, and the two across it 1.29 each on average; N2's p orbital along the axis of Vzz holds 1.68 electrons, and the two across it 1.29 each on average; N3's p orbital along the axis of Vzz holds 1.70 electrons, and the two across it 1.28 each on average. These counts move charge from anions to cations, so they compare only between sites with like neighbours, and to about 0.03 electron. In our tests such counts followed large changes of a gradient, but not always those of about 10%.", "The remaining notes are on the crystal's structure and ground state.", "Its volume ends 5% smaller than in the measured structure from which it began. The calculation leaves out thermal and zero-point expansion."]}, "run_times": {"this_property": ["r²SCAN+rVV10 single point with electric field gradients (52 atoms, 112 k-points): 17 s on 16 vCPUs (AMD EPYC).", "r²SCAN+rVV10 single point (52 atoms, 112 k-points): 30 s on 16 vCPUs (AMD EPYC).", "Together these used 13 vCPU-minutes."]}}